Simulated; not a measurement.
{"step": "CH3O* → CH3* + O*", "face": "NiSi₂(111)", "about": "Part of a network of reactions for the thermal atomic layer deposition of NiSi2 on itself. The slab was cut from the crystal at rev-vdW-DF2's lattice (a = 5.437 Å), and is 10.9 Å thick, with its lowest 50% of atoms held and Si outermost. In rev-vdW-DF2 it had the lowest surface energy of 18 endings of 9 low-index faces that aren't polar, each in its smallest cell, at chemical potentials midway between those of the film's equilibria with its two neighbouring solids. In rev-vdW-DF2's tests of this slab with Cl, CO and an adatom, a finer k-mesh than the energies' moved an energy of adsorption by up to 0.02 eV (2.5%), a wider cell (where the site was the same) by 0.009 eV (1.1%), and more held layers by 0.01 eV (1.2%), where the percentages are of those energies' mean size.", "method": "Plane-wave PAW DFT in our DFT code. rev-vdW-DF2 made the structures and vibrations, from starts that learned potentials proposed, and r²SCAN+rVV10, optB88-vdW and RPBE are single points on those structures. optB88-vdW is close kin to rev-vdW-DF2, so their agreement shows little, and RPBE has no dispersion, so it binds large fragments too weakly. A star marks what is adsorbed. Each fragment is alone in its cell on a clean face, where a film that grows is crowded and rough. Energies are electronic, with no zero-point energy unless they say so. The slab is Ni36Si72, with its lowest 54 atoms held, in a cell of 1.15 nm² by 27.5 Å, with a dipole correction. Its k-mesh is 2×2 shifted for structures and 3×3 shifted for energies, which are extrapolated from a Gaussian smearing of 0.2 eV. Each energy had a search for lower electronic states. rev-vdW-DF2's also tested for a magnet, and the other methods have spin only where it found one. Wavenumbers are with the slab held still, so by the reduced mass the stretch of a bond to one of its atoms is too low, by up to about half where that atom is much the lighter. Reactants and products are each at their lowest found, and apart, from runs that aren't among those timed here. Atoms count as bonded within 1.22 times the sum of their covalent radii plus 0.1 Å, and hollows of different stacking aren't told apart.", "search": "The learned potential PET-MAD began 18 scans and 40 guesses with the bonds half made, and refined the lowest, which it also tried at 24 other places. Another learned potential climbed from 32 copies of the lowest tops. DFT tried 1 of the lowest paths, and a lower one may exist. Moves between sites and conformers are taken to be faster than the step. One calculator jumped between all these structures, which is the likely cause of any warning on its trajectory's energy.", "known_errors": ["Against 15 barriers of small molecules on Ru, Rh, Ir and NiAl, derived from measurements (three are those of functionals that match molecular beams, one of them RPBE), the mean absolute error was 0.41 eV (46% of the mean size) in rev-vdW-DF2, 0.50 (55%) in r²SCAN+rVV10, 0.35 (39%) in optB88-vdW and 0.16 (18%) in RPBE. On average rev-vdW-DF2 put the 7 from the gas 0.56 eV (77%) too low, the 5 splittings on the surface 0.29 eV (31%) too low and the 3 recombinations 0.28 eV (22%) too high. In rev-vdW-DF2, 29 differences between them of over 0.2 eV (0.87 on average) were 58% off, and 86% had the right sign. So rev-vdW-DF2 missed our pass mark (0.2 eV and 25%, with differences under 50% off and 85% right in sign). RPBE met it. Trends between faces are barely tested. No measured case had a halogen, a precursor or a large ligand, or was on Mo or a silicide.", "A random 162 steps were searched again on PET-MAD alone, about three times as hard and from another seed. In rev-vdW-DF2 its top was over 0.1 eV lower (about 14% of a typical barrier) in 24, and that much higher in 11. Only 10 of the lower ones were converged saddles that lead to the products, and those were at most 0.5 eV lower.", "As a test of the program alone, VASP made r²SCAN+rVV10 single points on the same structures for 1099 steps of smaller fragments without spin. Its barriers differed from our DFT code's by a mean 0.004 eV (0.6% of their mean size), and by at most 0.03."], "outcome": "The top is a saddle that was converged on DFT's forces, with a negative curvature along its mode. DFT relaxations from its two sides gave the structures before and after it. Those could stop at 0.05 eV/Å, so either may be a shelf and no true minimum.", "top_above_the_reactants_eV": {"rev-vdW-DF2": 2.29, "r²SCAN+rVV10": 2.51, "optB88-vdW": 2.26, "RPBE": 2.34, "range": "0.25 eV, 11% of their mean size (0.25 eV without RPBE)"}, "reaction_energy_eV": {"rev-vdW-DF2": -0.17, "r²SCAN+rVV10": -0.21, "optB88-vdW": -0.24, "RPBE": -0.24, "range": "0.07 eV, 33% of their mean size (0.07 eV without RPBE)", "signs": "agree"}, "rates": {"about": "By transition-state theory, at kT/h over the highest in free energy of the top and the two sides, with no tunnelling, diffusion or count of equivalent paths. Where two fragments meet, a constant is per site, and is to be multiplied by both coverages. The adsorbate's atoms vibrate harmonically on a rigid slab, with imaginary modes and those under 50 cm⁻¹ raised to that, which understates the entropy of what is loosely bound.", "°C": [200, 300, 400], "forward": {"rev-vdW-DF2_zero_point_change_to_the_top_eV": -0.12, "rev-vdW-DF2_prefactor_over_the_top_at_300_°C_per_s": "1.7e+13", "log10_rate_constant_per_s": {"rev-vdW-DF2": [-10.0, -5.8, -2.9], "r²SCAN+rVV10": [-12.3, -7.8, -4.6], "optB88-vdW": [-9.6, -5.6, -2.7], "RPBE": [-10.4, -6.2, -3.2], "range": [2.7, 2.2, 1.9], "range_without_RPBE": [2.7, 2.2, 1.9]}}, "backward": {"rev-vdW-DF2_zero_point_change_to_the_top_eV": -0.04, "rev-vdW-DF2_prefactor_over_the_top_at_300_°C_per_s": "1.5e+13", "log10_rate_constant_per_s": {"rev-vdW-DF2": [-12.7, -8.1, -4.9], "r²SCAN+rVV10": [-15.4, -10.3, -6.8], "optB88-vdW": [-13.0, -8.4, -5.2], "RPBE": [-13.9, -9.1, -5.8], "range": [2.7, 2.2, 1.9], "range_without_RPBE": [2.7, 2.2, 1.9]}}}, "in_rev-vdW-DF2": {"apart": {"CH3O*": "O to 1 Si", "CH3*": "C to 1 Si", "O*": "O to 1 Si"}, "along_the_path": {"before": {"eV_against_the_top_on_the_structures_mesh": -2.26, "parting_C1–O5_Å": 1.43, "bonded": "O to 1 Si"}, "top": {"eV_against_the_top_on_the_structures_mesh": 0.0, "parting_C1–O5_Å": 2.13, "bonded": "C to 1 Si; O to 1 Si"}, "after": {"eV_against_the_top_on_the_structures_mesh": -2.1, "parting_C1–O5_Å": 2.83, "bonded": "C to 1 Si; O to 1 Ni and 1 Si"}}, "at_the_top": {"bonds_to_the_slab_Å": {"C1–Si(s)": [2.36], "O5–Si(s)": [1.61]}, "own_bonds_Å": {"C1–H2": 1.1, "C1–H3": 1.09, "C1–H4": 1.09}, "bader_charge_e": -1.15, "bader_charges_e": {"C1": -0.11, "H2": 0.04, "H3": 0.07, "H4": 0.07, "O5": -1.22}, "work_function_eV": {"clean": 4.74, "with_it": 4.66}, "largest_move_of_a_slab_atom_Å": 0.17, "wavenumbers_cm-1": "514i 42 83 133 136 239 630 703 730 1007 1344 1377 2962 3114 3178", "structure_Å": "C1 0.00 0.00 2.41; H2 0.89 -0.50 2.01; H3 -0.72 -0.66 2.89; H4 0.20 0.95 2.90; O5 -1.57 0.91 1.30; Si(s) -0.58 0.34 0.15"}}, "run_times": ["a search for a fragment's poses with the learned potential PET-MAD (113 atoms): 415 s on 16 vCPUs (AMD EPYC).", "a search for a step's saddles with the learned potential PET-MAD (113 atoms): 3,088 s on 16 vCPUs (AMD EPYC).", "rev-vdW-DF2 search for a saddle and its ends in our DFT code, with the learned potential PET-MAD choosing the steps (113 atoms): 632 s on 16 vCPUs (AMD EPYC).", "rev-vdW-DF2 relaxation of a slab in our DFT code (108 atoms): 33 s on 16 vCPUs (AMD EPYC).", "rev-vdW-DF2 single point on a slab in our DFT code, with a search for lower electronic states, 3 runs (108 to 113 atoms): 26 to 362 s each on 16 vCPUs (AMD EPYC).", "r²SCAN+rVV10 single point on a slab in our DFT code, with a search for lower electronic states, 2 runs (108 to 113 atoms): 128 to 142 s each on 16 vCPUs (AMD EPYC).", "optB88-vdW single point on a slab in our DFT code, with a search for lower electronic states, 2 runs (108 to 113 atoms): 47 to 64 s each on 16 vCPUs (AMD EPYC).", "RPBE single point on a slab in our DFT code, with a search for lower electronic states, 2 runs (108 to 113 atoms): 40 to 45 s each on 16 vCPUs (AMD EPYC).", "searches for saddles and their ends with a learned potential, and not DFT (113 atoms): 17 s on one shared H100.", "rev-vdW-DF2 force constants of an adsorbate by finite differences in our DFT code (113 atoms): 519 s on 16 vCPUs (AMD EPYC)."]}